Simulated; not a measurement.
{"formula": "La2CrNi3As4", "space_group": "P-4m2", "property": "plasma frequency and Fermi velocity", "method": {"name": "r²SCAN", "program": "The DFT code and BoltzTraP2 26.3.1", "known_error": "In our tests on 28 metals, its plasma frequencies missed the measured ones by 13% in the median and were mostly too high, most of all in the magnets Fe and FeSn, at 1.7 and 2.6 times the measured."}, "notes": ["BoltzTraP2 interpolated the bands from 720 irreducible k-points. The sums over the Fermi surface are at 300 K, without spin–orbit coupling. The plasma frequency is Drude's, unscreened. All electrons are taken to have one mean free path λ, which isn't calculated. Correlations that make electrons heavier are left out.", "These are the figures of the magnetic order that is given, and can change much with that order.", "The remaining notes are on the crystal's structure and ground state.", "r²SCAN puts the magnetic metals Cr, Fe and Co too low in energy beside many of their compounds, so one that has been made can seem unstable, most of all where that element is among its competing phases.", "r²SCAN can give a metal moments that are too large, or that the real one lacks, and can choose the wrong order."], "values": {"plasma_frequency_eV": 3.06, "rms_fermi_velocity_1e5_m_per_s": 3.94, "resistivity_times_mean_free_path_1e-16_ohm_m2": 23.3, "lowest_plasma_frequency_eV": 2.2, "highest_plasma_frequency_eV": 3.41, "resistivity_times_mean_free_path_along_best_axis_1e-16_ohm_m2": 18.5, "resistivity_times_mean_free_path_along_worst_axis_1e-16_ohm_m2": 48.1, "spin_polarisation_of_current_percent": 16}, "structure": {"cell": {"a": 4.279, "c": 9.686}, "sites": [["La", "2g", 0, 0.5, 0.2582], ["Cr", "1a", 0, 0, 0], ["Ni", "1b", 0.5, 0.5, 0], ["Ni", "2g", 0, 0.5, 0.6092], ["As", "1c", 0.5, 0.5, 0.5], ["As", "1d", 0, 0, 0.5], ["As", "2g", 0, 0.5, 0.8616]], "relaxed_in": "r²SCAN", "starting_structure": "a calculated one from the Alexandria database"}, "ground_state": {"method": "r²SCAN", "program": "dft", "energy_above_hull_meV_per_atom": 54, "magnetic_order": "ferromagnetic"}, "notes_on_the_results": {"notes": ["The plasma frequency is 3.41 eV in the ab plane and 2.20 along c, with a root mean square of 3.06.", "The resistivity times λ is 18.5 × 10⁻¹⁶ Ω m² in the ab plane and 48.1 along c, with a harmonic mean of 23.3.", "The mean plasma frequency is 2.33 eV for the majority spin and 1.98 eV for the minority spin, which add in squares. In these sums the two spins have 0.25 and 0.16 states per eV and atom, with root-mean-square velocities of 3.87 and 4.04 × 10⁵ m/s. With one relaxation time, the current's spin polarisation is 16%, in favour of the majority spin."]}, "run_times": {"this_property": ["r²SCAN single point with band energies, 8 runs (10 atoms, 512 k-points, spin-polarised): from 19 s (bands at 126 k-points) to 71 s (bands at 320 k-points) on 16 vCPUs (AMD EPYC), summing to 6.7 min.", "BoltzTraP2, band interpolation and Boltzmann transport, 4 runs (10 atoms, 13 bands): from 9 s (56 irreducible k-points) to 13 s (720 irreducible k-points) on 4 vCPUs (AMD EPYC), summing to 41 s.", "Together these used 1.8 vCPU-hours."]}}